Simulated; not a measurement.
{"material": "amorphous Al₂Si₂O₇ on GaN", "family": "amorphous insulators on GaN and silicon carbide", "design": {"channel": "GaN", "host": "Si", "guest": "Al", "share": 0.5, "nitrogen": 0}, "what": "one periodic stack of amorphous Al₂Si₂O₇ and GaN(0001), with two interfaces", "formula": "Al22Ga120H18N120O86Si22", "method": "Quenched from the melt with the learned potential PET-MAD, and partly relaxed in r²SCAN with the channel's inner planes held. The barriers use this stack's line-up, HSE06 edges for the channel, and dielectric-dependent PBE0 edges for the vibrating glass. The channel is two mirrored halves, whose backs are capped with hydrogen and face each other across a gap.", "check_against_measurements": {"summary": "Barriers for holes were compared with 18 photoemission values from three groups, mostly of simple oxides on GaN. A change of insulator within one group's values was 0.63 eV off, against 1.03 eV for predicting no change, but among the metal oxides alone it was hardly better than predicting no change. Barriers for electrons failed the same check (1.6 eV off, no better than no change), and oxynitrides, the interface's own dipole and the other properties are unchecked.", "properties": {"barrier for holes": {"bar": "missed, with an error in a change of 0.63 eV, where 0.5 was allowed and predicting no change gives 1.03", "least_change_taken_as_resolved": "0.65 eV"}}, "failed": {"barrier for electrons": "an error in a change of 1.63 eV, against a bar of 0.50 and 1.60 for predicting no change"}}, "known_limit": "Against 12 measured cases on GaN and SiC, ten of this method's conduction edges were within about 0.8 eV, as often high as low. MgO's was about 3 eV too low, and that of an oxide of Al and Ti 1.5 eV too high. So a change in the barrier for electrons between insulators was no better than predicting none.", "caveats": ["By our own rule, a cell is partly crystallised if its cations' strongest Bragg peak is over half a perfect crystal's. Glassy ones have 0.15 to 0.4 of it, and some lie between.", "The hybrid's gaps of these glasses can miss those of real films by about 2 eV either way. Silica's is 9.9 eV against a measured 8.9 (Afanas'ev and Stesmans, 2000), and MgO's barriers on GaN are 2.3 eV for holes and 0.1 for electrons, against a measured 1.2 and 2.8 (Supardan and colleagues, 2019)."], "against_photoemission": "This very pair wasn't compared. In the check's Al₂O₃ on GaN, the insulator's conduction edge over the channel's valence edge is 0.13 eV above the median of 3 series of measurements (whose values span 0.8 eV), and the barrier for holes is within 0.1 eV of the median of 2 series of measurements (whose values span 0.8 eV). In the check's Al₀.₆₄Ti₀.₃₆O₁.₆₈ on GaN, the insulator's conduction edge over the channel's valence edge is 1.55 eV above one group's measured value, and the barrier for holes is 0.66 eV above one group's measured value. In the check's SiO₂ on GaN, the barrier for holes is within 0.1 eV of the median of 2 series of measurements (whose values span 1.2 eV). This design may miss by another amount.", "quench_ps": 13.8, "partly_crystallised": false, "strongest_bragg_peak_of_the_cations": 0.246, "barriers_ev": {"electrons": 4.218, "holes": 1.183}, "r2scan_gap_at_one_k_point_ev": 0.648, "largest_force_left_ev_angstrom": 0.034, "structure_from_learned_potential": {"lattice_angstrom": [[9.567, 5.524, 0.0], [-9.567, 5.524, 0.0], [0.0, 0.0, 48.031]], "sites_fractional": [["Ga", 0.9972, 0.4958, 0.5832], ["Ga", 0.1535, 0.8173, 0.5838], ["Ga", 0.9813, 0.9836, 0.5831], ["Ga", 0.1642, 0.3272, 0.5813], ["Ga", 0.3401, 0.6651, 0.5777], ["Ga", 0.3276, 0.1579, 0.5856], ["Ga", 0.4967, 0.4894, 0.5845], ["Ga", 0.6898, 0.8292, 0.5845], ["Ga", 0.5041, 0.0069, 0.584], ["Ga", 0.6681, 0.3306, 0.5911], ["Ga", 0.8486, 0.6836, 0.5877], ["Ga", 0.8355, 0.1653, 0.58], ["N", 0.1708, 0.6604, 0.5706], ["N", 0.3254, 0.9882, 0.5723], ["N", 0.1566, 0.1563, 0.5711], ["N", 0.3321, 0.4948, 0.5697], ["N", 0.5108, 0.835, 0.5747], ["N", 0.5004, 0.3231, 0.5728], ["N", 0.662, 0.6527, 0.5713], ["N", 0.8289, 0.9991, 0.5675], ["N", 0.6721, 0.1731, 0.5706], ["N", 0.8312, 0.5011, 0.5735], ["N", 0.0054, 0.8352, 0.5682], ["N", 0.0037, 0.3361, 0.5688], ["Ga", 0.1655, 0.666, 0.5293], ["Ga", 0.3311, 0.9985, 0.5309], ["Ga", 0.1649, 0.1639, 0.5303], ["Ga", 0.3337, 0.498, 0.5289], ["Ga", 0.5042, 0.8362, 0.5302], ["Ga", 0.5015, 0.3315, 0.5315], ["Ga", 0.6666, 0.6643, 0.5308], ["Ga", 0.8334, 0.9998, 0.5284], ["Ga", 0.6678, 0.1698, 0.5303], ["Ga", 0.8309, 0.4999, 0.5319], ["Ga", 0.9997, 0.833, 0.5291], ["Ga", 0.0007, 0.3342, 0.5289], ["N", 0.0, 0.5, 0.5168], ["N", 0.1667, 0.8333, 0.5168], ["N", 0.0, 0.0, 0.5168], ["N", 0.1667, 0.3333, 0.5168], ["N", 0.3333, 0.6667, 0.5168], ["N", 0.3333, 0.1667, 0.5168], ["N", 0.5, 0.5, 0.5168], ["N", 0.6667, 0.8333, 0.5168], ["N", 0.5, 0.0, 0.5168], ["N", 0.6667, 0.3333, 0.5168], ["N", 0.8333, 0.6667, 0.5168], ["N", 0.8333, 0.1667, 0.5168], ["Ga", 0.0, 0.5, 0.476], ["Ga", 0.1667, 0.8333, 0.476], ["Ga", 0.0, 0.0, 0.476], ["Ga", 0.1667, 0.3333, 0.476], ["Ga", 0.3333, 0.6667, 0.476], ["Ga", 0.3333, 0.1667, 0.476], ["Ga", 0.5, 0.5, 0.476], ["Ga", 0.6667, 0.8333, 0.476], ["Ga", 0.5, 0.0, 0.476], ["Ga", 0.6667, 0.3333, 0.476], ["Ga", 0.8333, 0.6667, 0.476], ["Ga", 0.8333, 0.1667, 0.476], ["N", 0.1667, 0.6667, 0.4627], ["N", 0.3333, 1.0, 0.4627], ["N", 0.1667, 0.1667, 0.4627], ["N", 0.3333, 0.5, 0.4627], ["N", 0.5, 0.8333, 0.4627], ["N", 0.5, 0.3333, 0.4627], ["N", 0.6667, 0.6667, 0.4627], ["N", 0.8333, 1.0, 0.4627], ["N", 0.6667, 0.1667, 0.4627], ["N", 0.8333, 0.5, 0.4627], ["N", 0.0, 0.8333, 0.4627], ["N", 1.0, 0.3333, 0.4627], ["Ga", 0.1667, 0.6667, 0.4219], ["Ga", 0.3333, 1.0, 0.4219], ["Ga", 0.1667, 0.1667, 0.4219], ["Ga", 0.3333, 0.5, 0.4219], ["Ga", 0.5, 0.8333, 0.4219], ["Ga", 0.5, 0.3333, 0.4219], ["Ga", 0.6667, 0.6667, 0.4219], ["Ga", 0.8333, 1.0, 0.4219], ["Ga", 0.6667, 0.1667, 0.4219], ["Ga", 0.8333, 0.5, 0.4219], ["Ga", 0.0, 0.8333, 0.4219], ["Ga", 1.0, 0.3333, 0.4219], ["N", 0.0, 0.5, 0.4086], ["N", 0.1667, 0.8333, 0.4086], ["N", 0.0, 0.0, 0.4086], ["N", 0.1667, 0.3333, 0.4086], ["N", 0.3333, 0.6667, 0.4086], ["N", 0.3333, 0.1667, 0.4086], ["N", 0.5, 0.5, 0.4086], ["N", 0.6667, 0.8333, 0.4086], ["N", 0.5, 0.0, 0.4086], ["N", 0.6667, 0.3333, 0.4086], ["N", 0.8333, 0.6667, 0.4086], ["N", 0.8333, 0.1667, 0.4086], ["Ga", 0.0, 0.5, 0.3679], ["Ga", 0.1667, 0.8333, 0.3679], ["Ga", 0.0, 0.0, 0.3679], ["Ga", 0.1667, 0.3333, 0.3679], ["Ga", 0.3333, 0.6667, 0.3679], ["Ga", 0.3333, 0.1667, 0.3679], ["Ga", 0.5, 0.5, 0.3679], ["Ga", 0.6667, 0.8333, 0.3679], ["Ga", 0.5, 0.0, 0.3679], ["Ga", 0.6667, 0.3333, 0.3679], ["Ga", 0.8333, 0.6667, 0.3679], ["Ga", 0.8333, 0.1667, 0.3679], ["N", 0.1667, 0.6667, 0.3545], ["N", 0.3333, 1.0, 0.3545], ["N", 0.1667, 0.1667, 0.3545], ["N", 0.3333, 0.5, 0.3545], ["N", 0.5, 0.8333, 0.3545], ["N", 0.5, 0.3333, 0.3545], ["N", 0.6667, 0.6667, 0.3545], ["N", 0.8333, 1.0, 0.3545], ["N", 0.6667, 0.1667, 0.3545], ["N", 0.8333, 0.5, 0.3545], ["N", 0.0, 0.8333, 0.3545], ["N", 1.0, 0.3333, 0.3545], ["H", 0.3333, 1.0, 0.3333], ["H", 0.1667, 0.1667, 0.3333], ["H", 0.3333, 0.5, 0.3333], ["H", 0.5, 0.8333, 0.3333], ["H", 0.6667, 0.6667, 0.3333], ["H", 0.6667, 0.1667, 0.3333], ["H", 0.8333, 0.5, 0.3333], ["H", 0.0, 0.8333, 0.3333], ["H", 1.0, 0.3333, 0.3333], ["Ga", 0.9944, 0.4969, 0.0012], ["Ga", 0.1744, 0.8372, 0.9984], ["Ga", 0.0039, 0.0012, 0.9994], ["Ga", 0.1688, 0.3446, 0.9966], ["Ga", 0.339, 0.6705, 0.0013], ["Ga", 0.3369, 0.1678, 0.9994], ["Ga", 0.4948, 0.4989, 0.0007], ["Ga", 0.6672, 0.8316, 0.0003], ["Ga", 0.5035, 0.0014, 0.9984], ["Ga", 0.6623, 0.3375, 0.9991], ["Ga", 0.8336, 0.6707, 0.004], ["Ga", 0.8329, 0.1666, 0.007], ["N", 0.1632, 0.6649, 0.012], ["N", 0.3352, 0.0007, 0.0134], ["N", 0.1688, 0.1742, 0.0104], ["N", 0.3289, 0.5015, 0.0143], ["N", 0.5064, 0.839, 0.014], ["N", 0.5, 0.3325, 0.0142], ["N", 0.6634, 0.6635, 0.0147], ["N", 0.8366, 0.0016, 0.0138], ["N", 0.669, 0.1741, 0.0127], ["N", 0.8302, 0.4997, 0.0137], ["N", 0.0069, 0.8355, 0.0137], ["N", 0.9992, 0.3343, 0.0142], ["Ga", 0.1667, 0.6674, 0.0536], ["Ga", 0.3335, 0.0001, 0.0537], ["Ga", 0.1677, 0.1687, 0.0527], ["Ga", 0.3324, 0.4998, 0.0542], ["Ga", 0.5012, 0.8346, 0.0541], ["Ga", 0.5, 0.3331, 0.0542], ["Ga", 0.665, 0.6656, 0.0547], ["Ga", 0.8337, 0.9984, 0.0548], ["Ga", 0.6647, 0.1674, 0.0544], ["Ga", 0.8323, 0.499, 0.0545], ["Ga", 0.0025, 0.8343, 0.0543], ["Ga", 0.0021, 0.3348, 0.0549], ["N", 0.0, 0.5, 0.0674], ["N", 0.1667, 0.8333, 0.0674], ["N", 0.0, 0.0, 0.0674], ["N", 0.1667, 0.3333, 0.0674], ["N", 0.3333, 0.6667, 0.0674], ["N", 0.3333, 0.1667, 0.0674], ["N", 0.5, 0.5, 0.0674], ["N", 0.6667, 0.8333, 0.0674], ["N", 0.5, 0.0, 0.0674], ["N", 0.6667, 0.3333, 0.0674], ["N", 0.8333, 0.6667, 0.0674], ["N", 0.8333, 0.1667, 0.0674], ["Ga", 0.0, 0.5, 0.1081], ["Ga", 0.1667, 0.8333, 0.1081], ["Ga", 0.0, 0.0, 0.1081], ["Ga", 0.1667, 0.3333, 0.1081], ["Ga", 0.3333, 0.6667, 0.1081], ["Ga", 0.3333, 0.1667, 0.1081], ["Ga", 0.5, 0.5, 0.1081], ["Ga", 0.6667, 0.8333, 0.1081], ["Ga", 0.5, 0.0, 0.1081], ["Ga", 0.6667, 0.3333, 0.1081], ["Ga", 0.8333, 0.6667, 0.1081], ["Ga", 0.8333, 0.1667, 0.1081], ["N", 0.1667, 0.6667, 0.1215], ["N", 0.3333, 1.0, 0.1215], ["N", 0.1667, 0.1667, 0.1215], ["N", 0.3333, 0.5, 0.1215], ["N", 0.5, 0.8333, 0.1215], ["N", 0.5, 0.3333, 0.1215], ["N", 0.6667, 0.6667, 0.1215], ["N", 0.8333, 1.0, 0.1215], ["N", 0.6667, 0.1667, 0.1215], ["N", 0.8333, 0.5, 0.1215], ["N", 0.0, 0.8333, 0.1215], ["N", 1.0, 0.3333, 0.1215], ["Ga", 0.1667, 0.6667, 0.1622], ["Ga", 0.3333, 1.0, 0.1622], ["Ga", 0.1667, 0.1667, 0.1622], ["Ga", 0.3333, 0.5, 0.1622], ["Ga", 0.5, 0.8333, 0.1622], ["Ga", 0.5, 0.3333, 0.1622], ["Ga", 0.6667, 0.6667, 0.1622], ["Ga", 0.8333, 1.0, 0.1622], ["Ga", 0.6667, 0.1667, 0.1622], ["Ga", 0.8333, 0.5, 0.1622], ["Ga", 0.0, 0.8333, 0.1622], ["Ga", 1.0, 0.3333, 0.1622], ["N", 0.0, 0.5, 0.1755], ["N", 0.1667, 0.8333, 0.1755], ["N", 0.0, 0.0, 0.1755], ["N", 0.1667, 0.3333, 0.1755], ["N", 0.3333, 0.6667, 0.1755], ["N", 0.3333, 0.1667, 0.1755], ["N", 0.5, 0.5, 0.1755], ["N", 0.6667, 0.8333, 0.1755], ["N", 0.5, 0.0, 0.1755], ["N", 0.6667, 0.3333, 0.1755], ["N", 0.8333, 0.6667, 0.1755], ["N", 0.8333, 0.1667, 0.1755], ["Ga", 0.0, 0.5, 0.2163], ["Ga", 0.1667, 0.8333, 0.2163], ["Ga", 0.0, 0.0, 0.2163], ["Ga", 0.1667, 0.3333, 0.2163], ["Ga", 0.3333, 0.6667, 0.2163], ["Ga", 0.3333, 0.1667, 0.2163], ["Ga", 0.5, 0.5, 0.2163], ["Ga", 0.6667, 0.8333, 0.2163], ["Ga", 0.5, 0.0, 0.2163], ["Ga", 0.6667, 0.3333, 0.2163], ["Ga", 0.8333, 0.6667, 0.2163], ["Ga", 0.8333, 0.1667, 0.2163], ["N", 0.1667, 0.6667, 0.2296], ["N", 0.3333, 1.0, 0.2296], ["N", 0.1667, 0.1667, 0.2296], ["N", 0.3333, 0.5, 0.2296], ["N", 0.5, 0.8333, 0.2296], ["N", 0.5, 0.3333, 0.2296], ["N", 0.6667, 0.6667, 0.2296], ["N", 0.8333, 1.0, 0.2296], ["N", 0.6667, 0.1667, 0.2296], ["N", 0.8333, 0.5, 0.2296], ["N", 0.0, 0.8333, 0.2296], ["N", 1.0, 0.3333, 0.2296], ["H", 0.3333, 1.0, 0.2509], ["H", 0.1667, 0.1667, 0.2509], ["H", 0.3333, 0.5, 0.2509], ["H", 0.5, 0.8333, 0.2509], ["H", 0.6667, 0.6667, 0.2509], ["H", 0.6667, 0.1667, 0.2509], ["H", 0.8333, 0.5, 0.2509], ["H", 0.0, 0.8333, 0.2509], ["H", 1.0, 0.3333, 0.2509], ["O", 0.9595, 0.2421, 0.6644], ["Al", 0.9749, 0.7042, 0.6934], ["Si", 0.9093, 0.9717, 0.7808], ["O", 0.9058, 0.6674, 0.7633], ["O", 0.4028, 0.3263, 0.9127], ["O", 0.6402, 0.5958, 0.7408], ["O", 0.5704, 0.1005, 0.7174], ["O", 0.1834, 0.0802, 0.8895], ["O", 0.1507, 0.8216, 0.683], ["O", 0.8347, 0.8136, 0.9182], ["O", 0.4924, 0.6836, 0.7699], ["O", 0.3366, 0.4616, 0.852], ["O", 0.5101, 0.7114, 0.8284], ["O", 0.7815, 0.572, 0.8705], ["O", 0.8492, 0.9005, 0.7487], ["O", 0.8487, 0.7054, 0.8232], ["O", 0.8672, 0.5694, 0.918], ["O", 0.0087, 0.5566, 0.8767], ["Al", 0.4626, 0.3373, 0.946], ["O", 0.441, 0.4663, 0.6206], ["Al", 0.3926, 0.0258, 0.9429], ["O", 0.393, 0.9053, 0.6529], ["O", 0.7691, 0.8761, 0.8015], ["O", 0.8927, 0.1622, 0.6153], ["Si", 0.7452, 0.551, 0.8377], ["O", 0.7765, 0.2454, 0.869], ["Al", 0.033, 0.5978, 0.6399], ["Si", 0.5146, 0.0679, 0.6491], ["Al", 0.9004, 0.9646, 0.7133], ["O", 0.781, 0.1509, 0.7485], ["O", 0.0285, 0.7024, 0.6131], ["O", 0.3925, 0.2289, 0.7151], ["Si", 0.3721, 0.2554, 0.7777], ["Si", 0.4868, 0.5534, 0.7517], ["Al", 0.7327, 0.8506, 0.8957], ["O", 0.2257, 0.1719, 0.7617], ["Si", 0.1069, 0.9531, 0.8665], ["Si", 0.7971, 0.1721, 0.6754], ["O", 0.7859, 0.3125, 0.6798], ["O", 0.3573, 0.7015, 0.8717], ["O", 0.4341, 0.421, 0.7723], ["Al", 0.2163, 0.1155, 0.7277], ["O", 0.7216, 0.784, 0.8633], ["O", 0.9948, 0.9715, 0.8486], ["O", 0.3581, 0.239, 0.8125], ["Al", 0.8916, 0.2415, 0.7754], ["O", 0.6629, 0.0716, 0.6566], ["O", 0.9997, 0.4378, 0.6233], ["Si", 0.4581, 0.8223, 0.8934], ["O", 0.3631, 0.698, 0.9645], ["O", 0.245, 0.7149, 0.7521], ["O", 0.4398, 0.4517, 0.9658], ["O", 0.1095, 0.375, 0.9625], ["Al", 0.4497, 0.1272, 0.7345], ["O", 0.5737, 0.8762, 0.7327], ["Al", 0.4038, 0.722, 0.737], ["O", 0.4742, 0.1969, 0.7678], ["O", 0.3863, 0.5581, 0.7278], ["Si", 0.2771, 0.7406, 0.9443], ["O", 0.3604, 0.8396, 0.9182], ["Si", 0.2745, 0.7873, 0.6721], ["Si", 0.744, 0.4164, 0.6624], ["Al", 0.4207, 0.3781, 0.8403], ["O", 0.9847, 0.3506, 0.9123], ["O", 0.9895, 0.955, 0.9628], ["O", 0.8477, 0.6716, 0.964], ["Si", 0.6232, 0.0611, 0.8131], ["O", 0.7047, 0.0306, 0.8385], ["O", 0.7226, 0.39, 0.6289], ["Al", 0.575, 0.7935, 0.7978], ["O", 0.9598, 0.133, 0.783], ["O", 0.4144, 0.2404, 0.8627], ["O", 0.2349, 0.8529, 0.9598], ["O", 0.9279, 0.4634, 0.9613], ["Al", 0.9713, 0.7481, 0.796], ["O", 0.7116, 0.8175, 0.9651], ["Al", 0.9624, 0.3836, 0.8771], ["O", 0.5872, 0.4941, 0.8309], ["Si", 0.9289, 0.6354, 0.8866], ["O", 0.194, 0.6475, 0.6541], ["O", 0.799, 0.0345, 0.8909], ["O", 0.1652, 0.3309, 0.6239], ["Si", 0.0492, 0.4376, 0.9399], ["O", 0.6649, 0.3976, 0.9586], ["O", 0.016, 0.9205, 0.7899], ["Al", 0.0757, 0.5186, 0.8128], ["O", 0.0026, 0.431, 0.777], ["Al", 0.8041, 0.3084, 0.8329], ["O", 0.5641, 0.787, 0.9086], ["O", 0.2927, 0.1825, 0.6214], ["Al", 0.4602, 0.2996, 0.6823], ["O", 0.412, 0.1002, 0.9106], ["O", 0.2293, 0.9651, 0.8458], ["O", 0.7621, 0.2089, 0.8019], ["Al", 0.3756, 0.1134, 0.8348], ["O", 0.7975, 0.4529, 0.8241], ["O", 0.2693, 0.9792, 0.7318], ["Si", 0.3637, 0.6166, 0.8439], ["O", 0.3321, 0.3276, 0.6674], ["O", 0.5203, 0.1012, 0.6162], ["Al", 0.2146, 0.8038, 0.7237], ["Al", 0.0502, 0.6072, 0.7608], ["O", 0.0321, 0.8014, 0.883], ["O", 0.376, 0.1663, 0.9619], ["Al", 0.8112, 0.7167, 0.7413], ["Si", 0.3504, 0.1856, 0.8948], ["O", 0.1449, 0.6011, 0.9327], ["O", 0.7893, 0.059, 0.7011], ["O", 0.4838, 0.1707, 0.6662], ["O", 0.0705, 0.0783, 0.7093], ["O", 0.5277, 0.0305, 0.962], ["Si", 0.7042, 0.0689, 0.8716], ["O", 0.9024, 0.574, 0.6656], ["O", 0.5564, 0.939, 0.7913], ["O", 0.6336, 0.4395, 0.6793], ["O", 0.3332, 0.7749, 0.7026], ["O", 0.8802, 0.7851, 0.7065], ["Si", 0.3165, 0.3268, 0.6348], ["Si", 0.8221, 0.5232, 0.9488], ["Si", 0.0038, 0.2936, 0.6326], ["O", 0.5293, 0.1177, 0.8269], ["O", 0.9863, 0.3797, 0.8384], ["O", 0.0358, 0.654, 0.7231], ["O", 0.0685, 0.6641, 0.798], ["O", 0.244, 0.5941, 0.8223], ["Si", 0.6669, 0.0396, 0.7279], ["Al", 0.8303, 0.8526, 0.8364], ["O", 0.5402, 0.9806, 0.8801], ["Si", 0.8467, 0.8277, 0.9505], ["O", 0.8389, 0.8392, 0.6081]]}, "structure_after_r2scan": {"lattice_angstrom": [[9.567, 5.524, 0.0], [-9.567, 5.524, 0.0], [0.0, 0.0, 48.031]], "sites_fractional": [["Ga", 0.9974, 0.4964, 0.5838], ["Ga", 0.154, 0.8176, 0.584], ["Ga", 0.9822, 0.9844, 0.5835], ["Ga", 0.1639, 0.3275, 0.5818], ["Ga", 0.3402, 0.6648, 0.5784], ["Ga", 0.3287, 0.1596, 0.5857], ["Ga", 0.4978, 0.4903, 0.5843], ["Ga", 0.6901, 0.8293, 0.5847], ["Ga", 0.5048, 0.0082, 0.5843], ["Ga", 0.6681, 0.331, 0.5913], ["Ga", 0.8496, 0.6837, 0.5881], ["Ga", 0.8367, 0.1656, 0.5803], ["N", 0.1711, 0.6605, 0.5707], ["N", 0.326, 0.9893, 0.5724], ["N", 0.1571, 0.1572, 0.5712], ["N", 0.3321, 0.4948, 0.5698], ["N", 0.5109, 0.8357, 0.5748], ["N", 0.5013, 0.324, 0.5726], ["N", 0.6629, 0.6534, 0.5712], ["N", 0.8298, 0.9993, 0.5675], ["N", 0.6733, 0.1736, 0.5707], ["N", 0.8319, 0.5012, 0.5734], ["N", 0.0059, 0.8354, 0.5682], ["N", 0.0043, 0.3371, 0.569], ["Ga", 0.1655, 0.6658, 0.5295], ["Ga", 0.331, 0.9986, 0.5311], ["Ga", 0.1648, 0.164, 0.5305], ["Ga", 0.3336, 0.498, 0.5291], ["Ga", 0.5043, 0.8363, 0.5306], ["Ga", 0.5017, 0.3316, 0.5316], ["Ga", 0.6669, 0.6644, 0.5308], ["Ga", 0.8335, 0.9999, 0.5285], ["Ga", 0.6682, 0.17, 0.5305], ["Ga", 0.831, 0.5, 0.5321], ["Ga", 0.9997, 0.8331, 0.5292], ["Ga", 0.0009, 0.3345, 0.5292], ["N", 0.0, 0.5, 0.5168], ["N", 0.1667, 0.8333, 0.5168], ["N", 0.0, 0.0, 0.5168], ["N", 0.1667, 0.3333, 0.5168], ["N", 0.3333, 0.6667, 0.5168], ["N", 0.3333, 0.1667, 0.5168], ["N", 0.5, 0.5, 0.5168], ["N", 0.6667, 0.8333, 0.5168], ["N", 0.5, 0.0, 0.5168], ["N", 0.6667, 0.3333, 0.5168], ["N", 0.8333, 0.6667, 0.5168], ["N", 0.8333, 0.1667, 0.5168], ["Ga", 0.0, 0.5, 0.476], ["Ga", 0.1667, 0.8333, 0.476], ["Ga", 0.0, 0.0, 0.476], ["Ga", 0.1667, 0.3333, 0.476], ["Ga", 0.3333, 0.6667, 0.476], ["Ga", 0.3333, 0.1667, 0.476], ["Ga", 0.5, 0.5, 0.476], ["Ga", 0.6667, 0.8333, 0.476], ["Ga", 0.5, 0.0, 0.476], ["Ga", 0.6667, 0.3333, 0.476], ["Ga", 0.8333, 0.6667, 0.476], ["Ga", 0.8333, 0.1667, 0.476], ["N", 0.1667, 0.6667, 0.4627], ["N", 0.3333, 1.0, 0.4627], ["N", 0.1667, 0.1667, 0.4627], ["N", 0.3333, 0.5, 0.4627], ["N", 0.5, 0.8333, 0.4627], ["N", 0.5, 0.3333, 0.4627], ["N", 0.6667, 0.6667, 0.4627], ["N", 0.8333, 1.0, 0.4627], ["N", 0.6667, 0.1667, 0.4627], ["N", 0.8333, 0.5, 0.4627], ["N", 0.0, 0.8333, 0.4627], ["N", 1.0, 0.3333, 0.4627], ["Ga", 0.1667, 0.6667, 0.4219], ["Ga", 0.3333, 1.0, 0.4219], ["Ga", 0.1667, 0.1667, 0.4219], ["Ga", 0.3333, 0.5, 0.4219], ["Ga", 0.5, 0.8333, 0.4219], ["Ga", 0.5, 0.3333, 0.4219], ["Ga", 0.6667, 0.6667, 0.4219], ["Ga", 0.8333, 1.0, 0.4219], ["Ga", 0.6667, 0.1667, 0.4219], ["Ga", 0.8333, 0.5, 0.4219], ["Ga", 0.0, 0.8333, 0.4219], ["Ga", 1.0, 0.3333, 0.4219], ["N", 0.0, 0.5, 0.4086], ["N", 0.1667, 0.8333, 0.4086], ["N", 0.0, 0.0, 0.4086], ["N", 0.1667, 0.3333, 0.4086], ["N", 0.3333, 0.6667, 0.4086], ["N", 0.3333, 0.1667, 0.4086], ["N", 0.5, 0.5, 0.4086], ["N", 0.6667, 0.8333, 0.4086], ["N", 0.5, 0.0, 0.4086], ["N", 0.6667, 0.3333, 0.4086], ["N", 0.8333, 0.6667, 0.4086], ["N", 0.8333, 0.1667, 0.4086], ["Ga", 0.0, 0.5, 0.3679], ["Ga", 0.1667, 0.8333, 0.3679], ["Ga", 0.0, 0.0, 0.3679], ["Ga", 0.1667, 0.3333, 0.3679], ["Ga", 0.3333, 0.6667, 0.3679], ["Ga", 0.3333, 0.1667, 0.3679], ["Ga", 0.5, 0.5, 0.3679], ["Ga", 0.6667, 0.8333, 0.3679], ["Ga", 0.5, 0.0, 0.3679], ["Ga", 0.6667, 0.3333, 0.3679], ["Ga", 0.8333, 0.6667, 0.3679], ["Ga", 0.8333, 0.1667, 0.3679], ["N", 0.1667, 0.6667, 0.3545], ["N", 0.3333, 1.0, 0.3545], ["N", 0.1667, 0.1667, 0.3545], ["N", 0.3333, 0.5, 0.3545], ["N", 0.5, 0.8333, 0.3545], ["N", 0.5, 0.3333, 0.3545], ["N", 0.6667, 0.6667, 0.3545], ["N", 0.8333, 1.0, 0.3545], ["N", 0.6667, 0.1667, 0.3545], ["N", 0.8333, 0.5, 0.3545], ["N", 0.0, 0.8333, 0.3545], ["N", 1.0, 0.3333, 0.3545], ["H", 0.3333, 1.0, 0.3333], ["H", 0.1667, 0.1667, 0.3333], ["H", 0.3333, 0.5, 0.3333], ["H", 0.5, 0.8333, 0.3333], ["H", 0.6667, 0.6667, 0.3333], ["H", 0.6667, 0.1667, 0.3333], ["H", 0.8333, 0.5, 0.3333], ["H", 0.0, 0.8333, 0.3333], ["H", 1.0, 0.3333, 0.3333], ["Ga", 0.9941, 0.4975, 0.0007], ["Ga", 0.1732, 0.8382, 0.9985], ["Ga", 0.0027, 0.0017, 0.9991], ["Ga", 0.1687, 0.3464, 0.9964], ["Ga", 0.3381, 0.6714, 0.0009], ["Ga", 0.3363, 0.1684, 0.9992], ["Ga", 0.4948, 0.4997, 0.0006], ["Ga", 0.6662, 0.832, 0.0002], ["Ga", 0.5025, 0.0028, 0.9981], ["Ga", 0.6618, 0.3383, 0.9986], ["Ga", 0.8333, 0.6717, 0.0036], ["Ga", 0.8326, 0.1676, 0.0065], ["N", 0.1627, 0.6656, 0.0121], ["N", 0.3344, 0.0016, 0.0135], ["N", 0.168, 0.1749, 0.0103], ["N", 0.3291, 0.5031, 0.0141], ["N", 0.5057, 0.84, 0.0138], ["N", 0.4999, 0.3331, 0.0141], ["N", 0.6635, 0.6643, 0.0147], ["N", 0.8358, 0.0023, 0.0137], ["N", 0.6685, 0.1747, 0.0127], ["N", 0.8302, 0.5007, 0.0134], ["N", 0.0061, 0.8363, 0.0137], ["N", 0.9988, 0.3354, 0.014], ["Ga", 0.1664, 0.6673, 0.0534], ["Ga", 0.3334, 0.0002, 0.0536], ["Ga", 0.1675, 0.1688, 0.0525], ["Ga", 0.3324, 0.5, 0.054], ["Ga", 0.5011, 0.8347, 0.0539], ["Ga", 0.5, 0.3331, 0.054], ["Ga", 0.6651, 0.6657, 0.0546], ["Ga", 0.8337, 0.9986, 0.0545], ["Ga", 0.6647, 0.1676, 0.0541], ["Ga", 0.8322, 0.4992, 0.0542], ["Ga", 0.0023, 0.8344, 0.0541], ["Ga", 0.0019, 0.3349, 0.0547], ["N", 0.0, 0.5, 0.0674], ["N", 0.1667, 0.8333, 0.0674], ["N", 0.0, 0.0, 0.0674], ["N", 0.1667, 0.3333, 0.0674], ["N", 0.3333, 0.6667, 0.0674], ["N", 0.3333, 0.1667, 0.0674], ["N", 0.5, 0.5, 0.0674], ["N", 0.6667, 0.8333, 0.0674], ["N", 0.5, 0.0, 0.0674], ["N", 0.6667, 0.3333, 0.0674], ["N", 0.8333, 0.6667, 0.0674], ["N", 0.8333, 0.1667, 0.0674], ["Ga", 0.0, 0.5, 0.1081], ["Ga", 0.1667, 0.8333, 0.1081], ["Ga", 0.0, 0.0, 0.1081], ["Ga", 0.1667, 0.3333, 0.1081], ["Ga", 0.3333, 0.6667, 0.1081], ["Ga", 0.3333, 0.1667, 0.1081], ["Ga", 0.5, 0.5, 0.1081], ["Ga", 0.6667, 0.8333, 0.1081], ["Ga", 0.5, 0.0, 0.1081], ["Ga", 0.6667, 0.3333, 0.1081], ["Ga", 0.8333, 0.6667, 0.1081], ["Ga", 0.8333, 0.1667, 0.1081], ["N", 0.1667, 0.6667, 0.1215], ["N", 0.3333, 1.0, 0.1215], ["N", 0.1667, 0.1667, 0.1215], ["N", 0.3333, 0.5, 0.1215], ["N", 0.5, 0.8333, 0.1215], ["N", 0.5, 0.3333, 0.1215], ["N", 0.6667, 0.6667, 0.1215], ["N", 0.8333, 1.0, 0.1215], ["N", 0.6667, 0.1667, 0.1215], ["N", 0.8333, 0.5, 0.1215], ["N", 0.0, 0.8333, 0.1215], ["N", 1.0, 0.3333, 0.1215], ["Ga", 0.1667, 0.6667, 0.1622], ["Ga", 0.3333, 1.0, 0.1622], ["Ga", 0.1667, 0.1667, 0.1622], ["Ga", 0.3333, 0.5, 0.1622], ["Ga", 0.5, 0.8333, 0.1622], ["Ga", 0.5, 0.3333, 0.1622], ["Ga", 0.6667, 0.6667, 0.1622], ["Ga", 0.8333, 1.0, 0.1622], ["Ga", 0.6667, 0.1667, 0.1622], ["Ga", 0.8333, 0.5, 0.1622], ["Ga", 0.0, 0.8333, 0.1622], ["Ga", 1.0, 0.3333, 0.1622], ["N", 0.0, 0.5, 0.1755], ["N", 0.1667, 0.8333, 0.1755], ["N", 0.0, 0.0, 0.1755], ["N", 0.1667, 0.3333, 0.1755], ["N", 0.3333, 0.6667, 0.1755], ["N", 0.3333, 0.1667, 0.1755], ["N", 0.5, 0.5, 0.1755], ["N", 0.6667, 0.8333, 0.1755], ["N", 0.5, 0.0, 0.1755], ["N", 0.6667, 0.3333, 0.1755], ["N", 0.8333, 0.6667, 0.1755], ["N", 0.8333, 0.1667, 0.1755], ["Ga", 0.0, 0.5, 0.2163], ["Ga", 0.1667, 0.8333, 0.2163], ["Ga", 0.0, 0.0, 0.2163], ["Ga", 0.1667, 0.3333, 0.2163], ["Ga", 0.3333, 0.6667, 0.2163], ["Ga", 0.3333, 0.1667, 0.2163], ["Ga", 0.5, 0.5, 0.2163], ["Ga", 0.6667, 0.8333, 0.2163], ["Ga", 0.5, 0.0, 0.2163], ["Ga", 0.6667, 0.3333, 0.2163], ["Ga", 0.8333, 0.6667, 0.2163], ["Ga", 0.8333, 0.1667, 0.2163], ["N", 0.1667, 0.6667, 0.2296], ["N", 0.3333, 1.0, 0.2296], ["N", 0.1667, 0.1667, 0.2296], ["N", 0.3333, 0.5, 0.2296], ["N", 0.5, 0.8333, 0.2296], ["N", 0.5, 0.3333, 0.2296], ["N", 0.6667, 0.6667, 0.2296], ["N", 0.8333, 1.0, 0.2296], ["N", 0.6667, 0.1667, 0.2296], ["N", 0.8333, 0.5, 0.2296], ["N", 0.0, 0.8333, 0.2296], ["N", 1.0, 0.3333, 0.2296], ["H", 0.3333, 1.0, 0.2509], ["H", 0.1667, 0.1667, 0.2509], ["H", 0.3333, 0.5, 0.2509], ["H", 0.5, 0.8333, 0.2509], ["H", 0.6667, 0.6667, 0.2509], ["H", 0.6667, 0.1667, 0.2509], ["H", 0.8333, 0.5, 0.2509], ["H", 0.0, 0.8333, 0.2509], ["H", 1.0, 0.3333, 0.2509], ["O", 0.958, 0.2437, 0.6646], ["Al", 0.9717, 0.7106, 0.6939], ["Si", 0.9074, 0.9823, 0.782], ["O", 0.9095, 0.6812, 0.7641], ["O", 0.389, 0.3298, 0.913], ["O", 0.6407, 0.6047, 0.7432], ["O", 0.5672, 0.1094, 0.7183], ["O", 0.175, 0.0818, 0.8905], ["O", 0.146, 0.8244, 0.682], ["O", 0.8295, 0.816, 0.9179], ["O", 0.4899, 0.6935, 0.7707], ["O", 0.3386, 0.4761, 0.8528], ["O", 0.5078, 0.7265, 0.8287], ["O", 0.7751, 0.5735, 0.8704], ["O", 0.8505, 0.9112, 0.7496], ["O", 0.8427, 0.7119, 0.8234], ["O", 0.8618, 0.5696, 0.9176], ["O", 0.0053, 0.5613, 0.8765], ["Al", 0.4559, 0.3372, 0.9455], ["O", 0.444, 0.4709, 0.6205], ["Al", 0.3909, 0.0284, 0.9418], ["O", 0.391, 0.9092, 0.6527], ["O", 0.7658, 0.8859, 0.8022], ["O", 0.8993, 0.1644, 0.6151], ["Si", 0.7409, 0.5561, 0.8375], ["O", 0.7768, 0.2547, 0.8691], ["Al", 0.0322, 0.6004, 0.6407], ["Si", 0.5139, 0.0713, 0.6493], ["Al", 0.8976, 0.9709, 0.7139], ["O", 0.7807, 0.1624, 0.7486], ["O", 0.027, 0.7014, 0.6129], ["O", 0.389, 0.2336, 0.7151], ["Si", 0.3627, 0.2624, 0.7779], ["Si", 0.4854, 0.5631, 0.7527], ["Al", 0.7284, 0.8559, 0.8956], ["O", 0.218, 0.1791, 0.7611], ["Si", 0.0975, 0.9566, 0.867], ["Si", 0.7962, 0.1764, 0.6759], ["O", 0.7861, 0.3175, 0.6797], ["O", 0.3575, 0.7155, 0.8725], ["O", 0.4247, 0.4278, 0.7726], ["Al", 0.2115, 0.1216, 0.7274], ["O", 0.7111, 0.7835, 0.8638], ["O", 0.9844, 0.976, 0.8498], ["O", 0.3462, 0.2457, 0.8127], ["Al", 0.8881, 0.2522, 0.776], ["O", 0.6629, 0.0763, 0.6568], ["O", 1.0, 0.4396, 0.6237], ["Si", 0.4585, 0.8349, 0.8941], ["O", 0.3604, 0.7027, 0.9642], ["O", 0.2434, 0.7233, 0.7524], ["O", 0.4405, 0.4545, 0.9657], ["O", 0.112, 0.3838, 0.9625], ["Al", 0.4441, 0.1327, 0.7353], ["O", 0.5722, 0.8855, 0.7331], ["Al", 0.4035, 0.7315, 0.738], ["O", 0.4653, 0.2037, 0.7684], ["O", 0.3902, 0.5709, 0.728], ["Si", 0.2745, 0.7461, 0.9443], ["O", 0.3596, 0.8525, 0.9191], ["Si", 0.2722, 0.7918, 0.6723], ["Si", 0.7437, 0.4212, 0.6625], ["Al", 0.4148, 0.3861, 0.8403], ["O", 0.9879, 0.3562, 0.9118], ["O", 0.9861, 0.9552, 0.9626], ["O", 0.8455, 0.6727, 0.9637], ["Si", 0.6148, 0.0715, 0.813], ["O", 0.6955, 0.0397, 0.8385], ["O", 0.7243, 0.3958, 0.6288], ["Al", 0.573, 0.8071, 0.7981], ["O", 0.9552, 0.1431, 0.784], ["O", 0.4027, 0.2456, 0.8628], ["O", 0.2301, 0.8549, 0.9601], ["O", 0.9292, 0.4684, 0.9608], ["Al", 0.9714, 0.7595, 0.7972], ["O", 0.7082, 0.8173, 0.965], ["Al", 0.9639, 0.3898, 0.8769], ["O", 0.5824, 0.4945, 0.8302], ["Si", 0.9231, 0.6377, 0.8863], ["O", 0.195, 0.6516, 0.654], ["O", 0.7966, 0.0397, 0.8901], ["O", 0.1675, 0.3354, 0.6241], ["Si", 0.0514, 0.4439, 0.9394], ["O", 0.6638, 0.3978, 0.9585], ["O", 0.0139, 0.9314, 0.7912], ["Al", 0.0747, 0.5293, 0.8133], ["O", 0.0007, 0.4417, 0.7778], ["Al", 0.8058, 0.3186, 0.833], ["O", 0.563, 0.7996, 0.9098], ["O", 0.2952, 0.1882, 0.6212], ["Al", 0.4597, 0.3033, 0.6826], ["O", 0.4104, 0.111, 0.9104], ["O", 0.2188, 0.9703, 0.8458], ["O", 0.7555, 0.2188, 0.8021], ["Al", 0.3638, 0.1195, 0.8347], ["O", 0.7997, 0.463, 0.824], ["O", 0.264, 0.9852, 0.7318], ["Si", 0.3635, 0.6302, 0.8445], ["O", 0.3336, 0.3332, 0.6674], ["O", 0.5213, 0.104, 0.6162], ["Al", 0.2125, 0.8104, 0.7241], ["Al", 0.0491, 0.619, 0.7617], ["O", 0.0249, 0.8041, 0.8833], ["O", 0.3712, 0.1672, 0.9616], ["Al", 0.8112, 0.7267, 0.7426], ["Si", 0.3414, 0.1908, 0.8948], ["O", 0.1454, 0.6073, 0.9318], ["O", 0.7865, 0.0658, 0.7018], ["O", 0.4842, 0.1763, 0.6659], ["O", 0.0668, 0.0831, 0.7084], ["O", 0.5251, 0.0362, 0.9619], ["Si", 0.7023, 0.0782, 0.8717], ["O", 0.901, 0.5784, 0.6659], ["O", 0.5545, 0.9516, 0.7907], ["O", 0.6324, 0.4436, 0.6791], ["O", 0.3312, 0.7829, 0.7028], ["O", 0.8763, 0.7909, 0.7072], ["Si", 0.3194, 0.3321, 0.6349], ["Si", 0.8196, 0.5242, 0.9484], ["Si", 0.0054, 0.296, 0.6332], ["O", 0.5163, 0.1224, 0.8265], ["O", 0.9868, 0.3867, 0.8384], ["O", 0.034, 0.6616, 0.7233], ["O", 0.0693, 0.6761, 0.7989], ["O", 0.2418, 0.6064, 0.8234], ["Si", 0.6645, 0.0491, 0.7288], ["Al", 0.8213, 0.8559, 0.8372], ["O", 0.5398, 0.9936, 0.8813], ["Si", 0.8431, 0.8283, 0.9502], ["O", 0.8394, 0.8389, 0.6081]]}, "definitions": "The barrier for holes is the channel's valence edge less the insulator's, and that for electrons is the insulator's conduction edge less the channel's. By our own rule, the glass's valence edge passes over one filled level for every 20 anions, which in oxides usually puts it 0.2 to 0.7 eV under the highest, and with nitrogen can put it further. Its conduction edge passes over up to as many empty levels that are spread over fewer than ten atoms.", "run_times": ["r²SCAN and HSE06 on the channel's crystal (4 atoms): 11 s on 16 vCPUs (Intel Xeon).", "melt, quench and vibrations of the glass with PET-MAD, 6 runs (121 atoms): 1,973 to 2,787 s each on 4 vCPUs (AMD EPYC).", "r²SCAN relaxation of the glass in the DFT code, 6 runs (121 atoms): 88 to 274 s each on 16 vCPUs (AMD EPYC).", "levels of the glass in the DFT code, once with HSE06 and twice with dielectric-dependent PBE0, 6 runs (121 atoms): 221 to 248 s each on 16 vCPUs (AMD EPYC).", "melt and quench of the insulator on the channel with PET-MAD, 10 runs (298 atoms): 696 to 2,101 s each on 16 vCPUs (AMD EPYC, Intel Xeon).", "r²SCAN relaxation of the stack in the DFT code, 10 runs (388 atoms): 343 to 604 s each on 16 vCPUs (AMD EPYC, Intel Xeon)."]}